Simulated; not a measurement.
{"material": "Pm-3m YAg(100) on P-6m2 MoP(10-10)", "family": "joints between two conductors", "design": {"substrate": "MoP", "film": "YAg", "fit": 1}, "method": "One abrupt interface between two stoichiometric slabs in vacuum, at 0 K, with the film strained to the substrate. Indices are on the axes of each space group's standard setting. Each crystal was relaxed beforehand in r²SCAN+rVV10 in VASP. The learned potential PET-MAD ranked its faces and endings, and with D3 chose the arrangement, and but for magnetic metals and some other magnets set the film's thinning and inner displacements and each slab's far face, which DFT holds as they are. r²SCAN+rVV10 in our DFT code (PAW, 480 eV, dipole correction) relaxed up to 6 Å on each side of the interface, and the same atoms of each slab alone, for up to three pairs of endings. The values are those of the pair with the highest work of separation less the cost of its two cuts, which is the potential's less what the bare slabs gain in DFT.", "check_against_measurements": {"summary": "The works were compared with published values for 30 pairs. The 6 pairs of solid elements, whose values rest on estimated surface energies, were 0.27 J/m² off (root mean square), but the 24 of a metal on a carbide, nitride or boride, mostly measured as liquid drops and then raised by 28% (the median by which the solid metals' calculated surface energies exceed their liquids' measured surface tensions), were 1.3 J/m² too high on average, and their differences hardly beat predicting none (1.15 against 1.26 J/m²). The work functions of 41 faces, nearly all of elements, were 0.31 eV off, and 0.11 eV too low on average. Works between other compounds, and the distance, are unchecked. About a fifth of the library was added after this comparison: most of its magnets, ordered alloys and semimetals, every crystal of over 24 atoms, and those with Pr, Nd or a noble gas.", "properties": {"work of separation": {"bar": "missed, with an error in a change of 1.18 J/m², against a bar of 0.45 and 1.44 for predicting no change", "least_change_taken_as_resolved": "1.45 J/m²"}, "contact potential": {"bar": "missed, with an error in a change of 0.41 eV, against a bar of 0.30 and 0.82 for predicting no change", "least_change_taken_as_resolved": "0.45 eV"}}}, "warnings": ["Nothing tests how far the two crystals would react in time, or whether this interface could be grown. Other faces, endings or oxygen contents can give very different values."], "substrate": {"formula": "MoP", "space_group": "P-6m2", "lattice_lengths_A": [3.229, 3.229, 3.18], "face": "(10-10)", "cells_in_the_ending": 1, "outer_planes_before_relaxing": "P, Mo at 0.9 Å, P at 2.8 Å", "on_the_relaxed_bare_face": "each element's outermost atom lies at a depth of 0.0 Å for P and 1.0 Å for Mo", "bare_work_function_eV": 5.41}, "film": {"formula": "YAg", "space_group": "Pm-3m", "lattice_lengths_A": [3.61, 3.61, 3.61], "face": "(100)", "cells_in_the_ending": 1, "outer_planes_before_relaxing": "Y, Ag at 1.8 Å", "on_the_relaxed_bare_face": "each element's outermost atom lies at a depth of 0.0 Å for Y and 1.6 Å for Ag", "note": "The lattice lengths are the unstrained crystal's, and the bare levels the strained film's.", "bare_work_function_eV": 3.4}, "fit": "4 cells of YAg(100) on 5 of MoP(10-10), with [001] along [1-21-6], in 51.3 Å² and 82 atoms; the film is strained by +0.0% and −1.5% in the plane and +0.9% along its normal", "values": {"work_of_separation_J_per_m2": 3.89, "shortest_distance_across_A": 2.7, "contact_potential_eV": -2.0}, "standard_errors": {}, "definitions": {"work_of_separation_J_per_m2": "The energy to part the interface into two relaxed slabs, with the film still strained.", "shortest_distance_across_A": "The shortest distance between an atom of the substrate and one of the film.", "contact_potential_eV": "The film's work function less the substrate's, on the bare faces that join."}, "search": ["the learned potential PET-MAD, with D3's dispersion, relaxed 32 placings of 2 pairs of endings, and has a work of separation of 4.07 J/m² for this one", "MoP ends, before relaxing and in one cell of its face, in P, Mo at 0.9 Å, P at 2.8 Å", "YAg ends, before relaxing and in one cell of its face, in Y, Ag at 1.8 Å"], "other_endings": [], "bonding": "shortest distance across 2.70 Å (Y–P, the film's atom first); contacts within 1.17 times their covalent radii and 0.7 Å of both atoms' shortest: Y–P 23.4 per nm² at 2.70–3.22 Å, Y–Mo 7.8 per nm² at 3.12–3.15 Å", "structure": {"cell_A": [[-6.36, 3.229, 0.0], [-3.18, -6.458, 0.0], [0.0, 0.0, 40.32]], "symbols": "Mo P Mo P Mo P Mo P Mo P Mo P Mo P Mo P Mo P Mo P Mo P Mo P Mo P Mo P Mo P Mo P Mo P Mo P Mo P Mo P Mo P Mo P Mo P Mo P Mo P Ag Y Ag Y Ag Y Ag Y Ag Y Ag Y Ag Y Ag Y Ag Y Ag Y Ag Y Ag Y Ag Y Ag Y Ag Y Ag Y", "substrate_atoms": 50, "positions_from_the_learned_potential_A": [[-6.36, -0.0, 6.79], [-4.77, -1.62, 7.5], [-6.36, -1.62, 9.4], [-4.77, -3.23, 10.33], [-6.36, -0.0, 12.19], [-4.77, -1.61, 13.12], [-6.36, -1.61, 14.99], [-4.79, -3.23, 15.92], [-6.36, -3.23, 17.77], [-4.77, -1.52, 18.75], [-0.0, -0.0, 6.79], [-4.77, 1.61, 7.5], [-6.36, 1.61, 9.4], [-4.77, 0.0, 10.33], [-6.36, 3.23, 12.19], [-4.77, 1.61, 13.12], [-6.35, 1.61, 14.97], [-4.77, 0.0, 15.9], [-6.4, -0.01, 17.7], [-4.78, 1.51, 18.75], [-3.18, -0.0, 6.79], [-1.59, -1.62, 7.5], [-3.18, -1.62, 9.4], [-1.59, -3.23, 10.33], [-3.18, -0.0, 12.19], [-1.59, -1.61, 13.12], [-3.19, -1.62, 14.97], [-1.6, -3.22, 15.88], [-3.18, -3.17, 17.7], [-1.59, -1.61, 18.91], [-6.36, -3.23, 6.79], [-4.77, -4.85, 7.5], [-3.18, 1.61, 9.4], [-1.59, 0.0, 10.33], [-6.36, -3.23, 12.19], [-4.77, -4.84, 13.12], [-3.18, 1.61, 14.99], [-1.58, -0.01, 15.88], [-3.14, 0.0, 17.7], [-4.64, -4.86, 18.75], [-3.18, -3.23, 6.79], [-7.95, -1.62, 7.5], [-3.18, -4.84, 9.4], [-7.95, -3.23, 10.33], [-3.18, -3.23, 12.19], [-7.95, -1.61, 13.12], [-3.18, -4.85, 14.98], [-7.93, -3.23, 15.92], [-6.35, 3.17, 17.7], [-8.07, -1.61, 18.74], [-1.61, -1.63, 33.53], [-7.17, -0.83, 31.79], [-1.61, -1.63, 29.96], [-7.17, -0.83, 28.16], [-1.61, -1.64, 26.34], [-7.19, -0.84, 24.51], [-1.61, -1.62, 22.72], [-6.56, -0.59, 20.79], [-4.79, -0.02, 33.53], [-3.99, -2.45, 31.79], [-4.79, -0.02, 29.96], [-3.99, -2.44, 28.16], [-4.79, -0.02, 26.34], [-4.0, -2.44, 24.53], [-4.78, -0.05, 23.0], [-3.77, -3.03, 20.81], [-3.2, -4.86, 33.53], [-5.58, 2.4, 31.79], [-3.2, -4.86, 29.96], [-5.58, 2.4, 28.16], [-3.2, -4.87, 26.34], [-5.57, 2.38, 24.5], [-3.22, -4.87, 22.99], [-8.98, -3.42, 20.79], [-6.38, -3.25, 33.53], [-2.4, 0.78, 31.79], [-6.38, -3.25, 29.96], [-2.4, 0.79, 28.16], [-6.38, -3.25, 26.34], [-2.39, 0.79, 24.53], [-6.36, -3.23, 22.63], [-3.0, 0.61, 20.8]], "relaxed_positions_A": [[-6.36, -0.0, 6.79], [-4.77, -1.62, 7.5], [-6.36, -1.62, 9.4], [-4.77, -3.23, 10.33], [-6.36, 0.0, 12.19], [-4.77, -1.61, 13.12], [-6.36, -1.61, 14.99], [-4.78, -3.23, 15.93], [-6.36, -3.23, 17.8], [-4.8, -1.52, 18.8], [-0.0, -0.0, 6.79], [-4.77, 1.61, 7.5], [-6.36, 1.61, 9.4], [-4.77, 0.0, 10.33], [-6.36, 3.23, 12.19], [-4.77, 1.61, 13.12], [-6.35, 1.61, 14.97], [-4.77, 0.0, 15.91], [-6.39, 0.0, 17.73], [-4.75, 1.52, 18.8], [-3.18, -0.0, 6.79], [-1.59, -1.62, 7.5], [-3.18, -1.62, 9.4], [-1.59, -3.23, 10.33], [-3.18, 0.0, 12.19], [-1.59, -1.61, 13.12], [-3.19, -1.61, 14.97], [-1.6, -3.22, 15.89], [-3.18, -3.17, 17.74], [-1.59, -1.61, 18.98], [-6.36, -3.23, 6.79], [-4.77, -4.85, 7.5], [-3.18, 1.61, 9.4], [-1.59, 0.0, 10.33], [-6.36, -3.23, 12.19], [-4.77, -4.84, 13.12], [-3.18, 1.61, 14.99], [-1.58, -0.01, 15.9], [-3.15, -0.0, 17.74], [-4.66, -4.84, 18.8], [-3.18, -3.23, 6.79], [-7.95, -1.62, 7.5], [-3.18, -4.84, 9.4], [-7.95, -3.23, 10.33], [-3.18, -3.23, 12.19], [-7.95, -1.61, 13.12], [-3.18, -4.84, 14.98], [-7.94, -3.23, 15.93], [-6.36, 3.17, 17.74], [-8.06, -1.62, 18.79], [-1.6, -1.64, 33.51], [-7.17, -0.83, 31.77], [-1.6, -1.64, 29.94], [-7.17, -0.83, 28.14], [-1.6, -1.64, 26.32], [-7.19, -0.84, 24.51], [-1.61, -1.61, 22.72], [-6.57, -0.61, 20.81], [-4.78, -0.02, 33.51], [-3.99, -2.45, 31.77], [-4.78, -0.02, 29.94], [-3.99, -2.45, 28.14], [-4.78, -0.03, 26.32], [-3.99, -2.44, 24.53], [-4.76, -0.06, 23.03], [-3.79, -3.02, 20.81], [-3.19, -4.87, 33.51], [-5.58, 2.39, 31.77], [-3.19, -4.87, 29.94], [-5.58, 2.4, 28.14], [-3.19, -4.87, 26.32], [-5.56, 2.38, 24.5], [-3.22, -4.87, 23.01], [-8.93, -3.42, 20.8], [-6.37, -3.25, 33.51], [-2.4, 0.78, 31.77], [-6.37, -3.25, 29.94], [-2.4, 0.78, 28.14], [-6.37, -3.26, 26.32], [-2.39, 0.8, 24.53], [-6.35, -3.23, 22.7], [-2.98, 0.64, 20.82]], "largest_force_eV_per_A": 0.026}, "run_times": ["structure search with the learned potential PET-MAD and D3 (82 atoms): 165 s on 16 vCPUs (Intel Xeon).", "r²SCAN+rVV10 relaxation of a slab in our DFT code, 2 runs (50 to 82 atoms): 64 to 89 s each on 16 vCPUs (Intel Xeon).", "r²SCAN+rVV10 single point of a slab in our DFT code, 2 runs (50 to 82 atoms): 71 to 258 s each on 16 vCPUs (Intel Xeon).", "r²SCAN+rVV10 relaxation of a slab in our DFT code (32 atoms): 118 s on 16 vCPUs (Intel Xeon).", "r²SCAN+rVV10 single point of a slab in our DFT code (32 atoms): 101 s on 16 vCPUs (AMD EPYC)."]}